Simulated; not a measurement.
{"formula": "Sr5Ge4", "space_group": "C2/m", "property": "Bader charges", "method": {"name": "r²SCAN, with Bader's analysis of the density", "program": "our DFT code", "known_error": "In our tests on over 100 crystals, our DFT code's and VASP's mean charges of an element differed by 0.01 e in the median, and by about 0.3 e at most, in perchlorates, where our DFT code's match a calculation with all the electrons."}, "notes": ["Sites are numbered by element in the order of the structure's list, and are given only where an element's atoms differ by 0.05 e or more.", "A Bader charge is not an oxidation state: in a salt it's usually smaller, and in an alloy it also counts how the atoms share the space.", "Our own script averages the atoms' charges, and gives any maximum of the density on a bond between two like atoms of a non-metal or metalloid to those atoms.", "Electrons between the atoms, as in an electride, count as an atom's unless the density has a maximum there."], "structure": {"cell": {"a": 11.379, "b": 4.854, "c": 10.638, "beta": 111.27}, "sites": [["Sr", "2a", 0, 0, 0], ["Sr", "4i", 0.1011, 0, 0.3967], ["Sr", "4i", 0.2391, 0, 0.8197], ["Ge", "4i", 0.3937, 0, 0.3915], ["Ge", "4i", 0.4537, 0, 0.1754]], "relaxed_in": "r²SCAN", "starting_structure": "a calculated one from the Alexandria database"}, "values": {"mean_charges_e": {"Sr": 1.28, "Ge": -1.6}, "charges_of_unlike_sites_e": {"Sr1": 1.22, "Sr2": 1.31, "Sr3": 1.28, "Ge1": -1.33, "Ge2": -1.86}, "mean_basin_volumes_Å3": {"Sr": 22.5, "Ge": 40.3}}, "ground_state": {"method": "r²SCAN", "program": "our DFT code", "energy_above_hull_meV_per_atom": 34, "magnetic_order": "none"}, "run_times": {"this_property": ["Our DFT code, r²SCAN single point with Bader charges (9 atoms, 320 k-points): 25 s on 16 vCPUs (Intel Xeon)."]}}